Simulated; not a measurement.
{"formula": "Co2VTe3", "space_group": "P2_1/m", "property": "band gap", "method": {"name": "HSE06, without phonons or spin–orbit coupling", "program": "dft", "known_error": "In our tests HSE06 left no gap in two magnets that are measured to have one of about 1 eV or more."}, "notes": ["The calculation keeps the crystal's symmetry, so it could miss a gap that needs orbitals or charges to order, or atoms to pair.", "The remaining notes are on the crystal's structure and ground state.", "r²SCAN+rVV10 can give a metal moments that are too large, or that the real one lacks, and can choose the wrong order.", "r²SCAN puts the magnetic metals Cr, Fe and Co too low in energy beside many of their compounds, so this crystal's energy above the hull may be too high."], "caution": "Some of these results are doubtful; see the notes after them.", "structure": {"cell": {"a": 7.348, "b": 3.975, "c": 10.195, "beta": 116.22}, "sites": [["Co", "2e", -0.0037, 0.25, 0.3342], ["Co", "2e", 0.1109, 0.25, 0.0458], ["V", "2e", 0.9444, 0.25, 0.7834], ["Te", "2e", 0.179, 0.25, 0.6163], ["Te", "2e", 0.3345, 0.25, 0.3204], ["Te", "2e", 0.7562, 0.25, 0.049]], "relaxed_in": "r²SCAN+rVV10", "starting_structure": "a calculated one from the Alexandria database"}, "values": {"band_gap_eV": 0.0}, "ground_state": {"method": "r²SCAN+rVV10", "program": "dft", "energy_above_hull_meV_per_atom": 135, "band_gap_eV": 0.0, "band_gap_with_spin_orbit_eV": 0.0, "magnetic_order": "antiferromagnetic", "kind_of_order_is_decided_in_this_method": false}, "notes_on_the_results": {"notes": ["HSE06's state is the lower of two that were found with the d or f orbitals filled differently, by 2 meV per atom.", "The moments change markedly in HSE06: one on Co is 1.70 μB, against 0.90 μB in r²SCAN+rVV10.", "The remaining notes are on the crystal's structure and ground state.", "The magnetic order is undecided, since the lowest states are too close to rank with confidence."]}, "run_times": {"this_property": ["HSE06 single point with band energies, 2 runs (24 atoms, 30 k-points, bands at 10 k-points, spin-polarised): 2.4 to 3.2 min each on 32 vCPUs (Intel Xeon).", "PBEsol+U single point, 4 runs (24 atoms, 6 k-points, spin-polarised): 13 to 30 s each on 4 vCPUs (Intel Xeon), summing to 74 s.", "PBEsol+U search for the lowest filling of the orbitals (24 atoms, 6 k-points, spin-polarised, light settings): 13 min on 4 vCPUs (Intel Xeon).", "PBEsol+U single point (24 atoms, 6 k-points, spin-polarised): 51 s on 4 vCPUs (Intel Xeon).", "Together these used 4.0 vCPU-hours."]}}